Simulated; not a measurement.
{"formula": "Mn(OH)Cl", "space_group": "Pnma", "property": "a calculation that gave no result", "of": {"calculation": "magnetocrystalline anisotropy", "settings": {"functional": "r2SCAN", "self-consistent": false}}, "method": {"name": "magnetocrystalline anisotropy, for the crystal as relaxed in r²SCAN+U+rVV10 (U = 1.7 eV on Mn)", "program": "dft"}, "notes": ["The remaining notes are on the crystal's structure and ground state.", "In our tests on oxides of divalent Mn or Ni, the gap in r²SCAN with a U was mostly too narrow, by up to 1.8 eV.", "r²SCAN+U+rVV10 can choose the wrong magnetic order, or give one to a crystal that really has none."], "structure": {"cell": {"a": 6.005, "b": 3.514, "c": 10.655}, "sites": [["Mn", "4c", 0.2246, 0.25, 0.0139], ["O", "4c", 0.4173, 0.25, 0.5929], ["H", "4c", 0.4296, 0.25, 0.6834], ["Cl", "4c", 0.0863, 0.25, 0.3616]], "relaxed_in": "r²SCAN+U+rVV10 (U = 1.7 eV on Mn)", "starting_structure": "a calculated one from the Open Quantum Materials Database"}, "ground_state": {"method": "r²SCAN+U+rVV10", "program": "dft", "energy_above_hull_meV_per_atom": 0, "magnetic_order": "antiferromagnetic"}, "notes_on_the_results": {"notes": ["The anisotropy is not settled, since the spins' response to spin–orbit coupling comes out unstable. An unstable response may be the method's fault, or the calculated collinear order may be no minimum."]}, "run_times": {"this_calculation": ["r²SCAN single point with force-theorem magnetic anisotropy, stopped by an error, 3 runs (32 atoms, 24 k-points, spin-polarised): 42 to 71 s each on 16 vCPUs (AMD EPYC), summing to 2.7 min."]}}